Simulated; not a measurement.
{"formula": "FeAl2O4", "space_group": "I4_1/amd", "property": "the elastic constants, and the bulk, shear and Young's moduli", "method": {"name": "small strains, starting from the crystal as relaxed in r²SCAN+U (U = 2.5 eV on Fe)", "program": "our DFT code", "run_in": "r²SCAN+U", "as_run": ["Our DFT code strained the relaxed crystal, in r²SCAN+U."], "by_quantity": ["elastic constant C₁₁, elastic constant C₁₂, elastic constant C₁₃, elastic constant C₃₃, elastic constant C₄₄, elastic constant C₆₆: r²SCAN+U; in the listed cell's axes, as a mean over any domains of the calculated I4_1/amd structure"], "in_general": "The cell is strained slightly along each independent direction, its atoms are relaxed, and the elastic constants are read from the stresses, in the ground state's own method and magnetic order. The moduli are Hill's means for a dense polycrystal at 0 K. They say how a perfect crystal gives at first, and nothing of when it yields or breaks. Our DFT code, VASP or ABINIT gives the forces and stresses, and our own scripts fit the constants to them. Outside our DFT code they also relax the atoms, and they correct VASP's stress for its cutoff."}, "notes": ["Our DFT code strained the relaxed crystal, in r²SCAN+U."], "values": {"bulk_modulus_in_GPa": 206, "shear_modulus_in_GPa": 86, "Young's_modulus_in_GPa": 226}, "structure": {"origin_choice": 2, "cell": {"a": 5.715, "c": 8.294}, "sites": [["Fe", "4a", 0, 0.75, 0.125], ["Al", "8d", 0, 0, 0.5], ["O", "16h", 0, 0.0284, 0.2682]], "relaxed_in": "r²SCAN+U (U = 2.5 eV on Fe)", "starting_structure": "a calculated one from the Materials Project"}, "notes_on_the_results": {"notes": ["Elastic constants in GPa (atoms relaxed under strains of about 1%, x along a and y in the plane of a and b): C₁₁ = 347, C₁₂ = 96.6, C₁₃ = 166, C₃₃ = 303, C₄₄ = 122, C₆₆ = 40.2.", "A polycrystal, by Hill's mean: bulk modulus 206 GPa, shear modulus 85.9 GPa, Young's modulus 226 GPa, Poisson's ratio 0.32."]}, "run_times": {"this_calculation": ["Our DFT code, r²SCAN+U relaxation in a fixed cell for the elastic constants, 5 runs (14 atoms, 5×5×5 k-mesh, spin-polarised): from 25 s (1 step) to 81 s (5 steps) on 16 vCPUs, summing to 4.5 min."]}}